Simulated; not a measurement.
{"formula": "PS", "space_group": "P2_1/c", "property": "refractive index and optical absorption", "method": {"name": "r²SCAN+rVV10 by independent particles, moved to HSE06's gap, without excitons, local fields, phonons or spin–orbit coupling", "program": "dft", "known_error": "In our tests on 54 crystals with direct gaps over 1.2 eV, it missed the refractive index measured below the gap by 3% on average, while Abbe numbers were about a quarter too high, and absorption near the edge was often only half the measured."}, "notes": ["Local fields would lower the index and the absorption most for light polarised perpendicular to its chains.", "The onsets share the error of HSE06's gap. In our tests on 150 semiconductors to which it gave 1 to 4 eV, HSE06 missed the measured gap by 0.3 eV on average, and was up to about 1 eV too narrow in ionic ones.", "Coordinates of k are in the reciprocal axes of the conventional cell.", "The remaining notes are on the crystal's structure and ground state.", "The gap in r²SCAN+rVV10 is typically 20 to 30% too narrow, by our tests."], "structure": {"cell": {"a": 10.85, "b": 7.05, "c": 11.09, "beta": 115.17}, "sites": [["P", "4e", 0.1695, 0.1983, 0.2424], ["P", "4e", 0.1734, 0.6307, 0.2985], ["P", "4e", 0.2672, 0.0014, 0.154], ["P", "4e", 0.3303, 0.6817, 0.9428], ["S", "4e", 0.1158, 0.714, 0.6176], ["S", "4e", 0.2032, 0.056, 0.4238], ["S", "4e", 0.3165, 0.0785, 0.7997], ["S", "4e", 0.432, 0.6038, 0.8246]], "relaxed_in": "r²SCAN+rVV10", "starting_structure": "a guess, made by putting other elements into another crystal's structure, and relaxing or resizing it with learned potentials"}, "values": {"refractive_index_at_long_wavelengths": 2.43, "electronic_permittivity": 5.88, "refractive_index_at_589_nm": 2.56, "refractive_index_at_589_nm_by_polarisation": {"perpendicular to the bc plane": 2.42, "along c": 2.48, "along b": 2.77}, "birefringence_at_long_wavelengths": 0.287, "birefringence_at_589_nm": 0.354, "abbe_number": 14, "onset_of_direct_absorption_at_1_per_μm_eV": 3.39, "onset_above_band_gap_eV": 0.24, "onset_of_direct_absorption_at_10_per_μm_eV": 3.74, "direct_absorption_at_589_nm_per_μm": 0, "efficiency_of_an_ideal_solar_cell_0.5_μm_thick_by_direct_absorption_percent": 1.7}, "ground_state": {"method": "r²SCAN+rVV10", "program": "dft", "energy_above_hull_meV_per_atom": 0, "magnetic_order": "none"}, "notes_on_the_results": {"notes": ["Every transition is moved up by 0.68 eV, which makes the least direct gap 3.29 eV, as in HSE06. The band gap in HSE06 is 3.15 eV, and without phonons nothing is absorbed between the two.", "The transition across r²SCAN+rVV10's least direct gap, at a point near k = (0.49, 0.27, 0.01), is weak: its Kane energy 2|p|²/m is 0.12 eV, as a mean over polarisations. The first transition at that point whose mean Kane energy is 1 eV or more lies 1.19 eV higher.", "Some polarisation reaches 1 per μm at 3.33 eV, and at 3.45 eV all of them do, a spread of 0.12 eV. The first polarisation lies at 46° from a and the last at 36° from c, 33° apart.", "Up to 10 eV, the mean ε₂, smoothed by 0.1 eV, has peaks of 8.4 at 5.4 eV and 8.3 at 8.1 eV.", "Sunlight (AM1.5G) offers 1.2 mA/cm² above the band gap of 3.15 eV, of which a film 500 nm thick on a mirror, with no reflection at its front, absorbs 0.7 by direct transitions. With only the radiative loss of a perfect absorber with that gap, a film's efficiency would be 1.7%."]}, "run_times": {"this_property": ["HSE06 single point with band energies (32 atoms, 18 k-points, bands at 9 k-points): 48 s on 32 vCPUs (AMD EPYC).", "r²SCAN+rVV10 single point with independent-particle optics, 2 runs (32 atoms, 24 k-points): 28 s (1 k-point for the optics, 63 empty bands) and 4.3 min (141 empty bands, k·p interpolation between the k-points) on 16 vCPUs (AMD EPYC).", "Together these used 1.7 vCPU-hours."]}}